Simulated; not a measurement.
{"formula": "Ti2FeNiIr2Al2", "space_group": "P-4m2", "property": "relaxed structure and formation energy", "method": {"name": "r²SCAN", "program": "dft", "known_error": "On magnetic metals in our tests, it missed measured formation enthalpies by 0.08 eV per atom and volumes by 2% on average. Its competing phases and elements may have used one too. Put on one zero, their energies agreed within 0.13 meV per atom in nine of ten, but about one magnetic run in fifty ended in another state."}, "notes": ["A learned potential took the relaxation's first steps, and DFT finished it. No distortion of lower symmetry was looked for, except any that an order of spins or orbitals brings, so the crystal may be unstable against one.", "The values with spin–orbit coupling rest on a further run, with no atom moved and the spins started along c. All the others leave it out.", "The hull is built from a list of measured and predicted phases of these elements, in the same method. Most of those were relaxed by a learned potential and then loosely by DFT, which in a few left the potential's cell as it was.", "In our tests the cohesive energies of 22 transition metals missed by 0.4 eV per atom on average, and a compound carries its elements' errors in proportion.", "The states at the Fermi level are averaged over about 0.1 eV.", "A label such as Ir1 counts that element's sites, in the structure's order.", "Our list of phases has no other structure of this formula, so none was compared.", "r²SCAN puts the magnetic metals Cr, Fe and Co too low in energy beside many of their compounds, so one that has been made can seem unstable, most of all where that element is among its competing phases. In our tests, the formation energies of CoSb, Co₂P, Zr₂Co, HfCo₂, FeGe, FeSi and Cr₃Si lay about 0.1 to 0.2 eV per atom above measured ones, but those of Pt's alloys with Cr or Fe (CrPt₃, FePt, FePt₃ and Fe₃Pt) lay about as far below.", "r²SCAN can give a metal moments that are too large, or that the real one lacks, and can choose the wrong order."], "structure": {"cell": {"a": 4.251, "c": 5.94}, "sites": [["Ti", "2g", 0, 0.5, 0.2454], ["Fe", "1a", 0, 0, 0], ["Ni", "1c", 0.5, 0.5, 0.5], ["Ir", "1b", 0.5, 0.5, 0], ["Ir", "1d", 0, 0, 0.5], ["Al", "2g", 0, 0.5, 0.7497]], "relaxed_in": "r²SCAN", "before_relaxation": {"source": "a calculated one from the Open Quantum Materials Database", "space_group": "P-4m2", "cell": {"a": 4.246, "c": 6.008}, "sites": [["Ti", "2g", 0, 0.5, 0.2493], ["Fe", "1a", 0, 0, 0], ["Ni", "1c", 0.5, 0.5, 0.5], ["Ir", "1b", 0.5, 0.5, 0], ["Ir", "1d", 0, 0, 0.5], ["Al", "2g", 0, 0.5, 0.75]]}}, "values": {"formation_energy_eV_per_atom": -0.827, "energy_above_hull_meV_per_atom": 0, "cohesive_energy_eV_per_atom": 5.84, "band_gap_eV": 0.0, "states_at_fermi_level_per_eV_per_atom": 0.41, "unenhanced_sommerfeld_coefficient_mJ_per_K2_per_mol_of_atoms": 0.97, "density_g_per_cm3": 10.03, "volume_Å3_per_atom": 13.42, "magnetic_order": "antiferromagnetic", "kind_of_order_is_decided_in_this_method": true, "net_moment_μB_per_formula_unit": 0.0, "formation_energy_with_spin_orbit_eV_per_atom": -0.82, "band_gap_with_spin_orbit_eV": 0.0, "states_at_fermi_level_with_spin_orbit_per_eV_per_atom": 0.42, "dimensions_of_bonding": 3, "is_polar": false, "nearest_neighbours_Å": {"Ti–Fe": 2.58, "Ti–Ir": 2.58, "Ir–Al": 2.59, "Ni–Al": 2.59}, "neighbours": {"Ti": "2 Fe at 2.58 Å, 4 Ir (2 at 2.58 and 2 at 2.61 Å), 2 Ni at 2.61 Å and 6 Al (1 at 2.94, 1 at 3.00 and 4 at 3.01 Å)", "Fe": "4 Ti at 2.58 Å, 4 Al at 2.59 Å and 6 Ir (2 at 2.97 and 4 at 3.01 Å)", "Ni": "4 Al at 2.59 Å, 4 Ti at 2.61 Å and 6 Ir (2 at 2.97 and 4 at 3.01 Å)", "Ir1": "4 Ti at 2.58 Å, 4 Al at 2.59 Å, 2 Ni at 2.97 Å and 4 Fe at 3.01 Å", "Ir2": "4 Al at 2.59 Å, 4 Ti at 2.61 Å, 2 Fe at 2.97 Å and 4 Ni at 3.01 Å", "Al": "2 Ni at 2.59 Å, 4 Ir at 2.59 Å, 2 Fe at 2.59 Å and 6 Ti (1 at 2.94, 1 at 3.00 and 4 at 3.01 Å)"}, "lowest_mixture_of_other_formulas": [{"formula": "TiFeIrAl", "space_group": "F-43m", "share_of_atoms": 0.5, "formation_energy_eV_per_atom": -0.789, "structure_is_from": "Alexandria"}, {"formula": "Ir2TiAl", "space_group": "I4/mmm", "share_of_atoms": 0.25, "formation_energy_eV_per_atom": -1.078, "structure_is_from": "OQMD"}, {"formula": "Ni2TiAl", "space_group": "Fm-3m", "share_of_atoms": 0.25, "formation_energy_eV_per_atom": -0.636, "structure_is_from": "the Materials Project"}], "energy_above_that_mixture_meV_per_atom": -3}, "notes_on_the_results": {"notes": ["The formation energy is relative to ω-Ti (lower in r²SCAN than its usual form), ferromagnetic bcc Fe, ferromagnetic fcc Ni, fcc Ir and fcc Al."]}, "run_times": {"relaxation_and_ground_state": ["The learned potential PET-OMat, first guess at the structure, which DFT may not use (8 atoms): 8 s on 4 vCPUs (AMD EPYC).", "r²SCAN single point, 12 runs: from 11 s (8 atoms, 392 k-points, light settings) to 87 s (16 atoms, 196 k-points, spin-polarised, light settings) on 4 vCPUs (AMD EPYC), summing to 7.7 min.", "r²SCAN single point, 9 runs (spin-polarised): from 16 s (16 atoms, 200 k-points, light settings) to 51 s (16 atoms, 400 k-points) on 16 vCPUs (AMD EPYC), summing to 5.4 min.", "r²SCAN relaxation, 6 runs (spin-polarised): from 16 s (8 atoms, 294 k-points, 7 steps) to 99 s (16 atoms, 400 k-points, 5 steps) on 16 vCPUs (AMD EPYC), summing to 4.3 min.", "r²SCAN relaxation (8 atoms, 384 k-points, 5 steps): 30 s on 4 vCPUs (AMD EPYC).", "r²SCAN single point, 3 runs (8 atoms, spin-polarised, light settings): from 3.3 min (392 k-points) to 4.8 min (512 k-points) on 4 vCPUs (AMD EPYC), summing to 12 min.", "r²SCAN single point with band energies (16 atoms, 432 k-points, bands at 112 k-points, spin-polarised): 49 s on 16 vCPUs (AMD EPYC).", "r²SCAN single point with density of states (16 atoms, 5×5×5 k-mesh, 10×10×10 k-mesh for the density of states, spin-polarised): 36 s on 16 vCPUs (AMD EPYC).", "r²SCAN+SOC single point with density of states (16 atoms, 5×5×5 k-mesh, 10×10×10 k-mesh for the density of states): 5.2 min on 16 vCPUs (AMD EPYC).", "Together these used 5.7 vCPU-hours."]}}